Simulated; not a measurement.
{"formula": "Y6SnS4", "space_group": "Cmcm", "property": "orbital make-up of the electronic states", "method": {"name": "r²SCAN, with Löwdin's projections of the states", "program": "our DFT code", "known_error": "In our tests on 61 crystals, our DFT code and VASP agreed within 0.05 eV on a centre and 1 point on a share nine times in ten, but another choice of orbitals often changes a share by 10 to 60% of itself, and typically moves a centre by 0.1 eV, or by 0.3 for an early metal's d and 0.7 for a metal's p."}, "notes": ["Our DFT code projects the states on free atoms' orbitals, made orthogonal by Löwdin's method, and our own script averages over energy, so counts and shares are approximate.", "A shell's centre is the mean energy of the middle 80% of its filled states, over all its element's atoms, and its marks are the means around their 10% and 90% points. Its count includes its share of the bonds, so a formally empty shell has one too.", "Energies are from the Fermi level, and states are counted down to −17 eV. A shell may have gaps between its marks, so its centre is a mean and needn't be a level. Weight in a distant band can pull a mark far out, and the centre too.", "Densities of states are of both spins, and are converged to about 5%, except beside narrow peaks and in dips. Those at the Fermi level are averaged over about 0.1 eV, so beside a steep edge they take in its tail.", "The rest of the states lies in shells that aren't named, such as most elements' outer s, or in no orbital, as between the atoms. Most metals' empty p shells aren't projected on, so their neighbours' counts and shares take in part of that weight.", "The d shell of Y is wide enough to take in part of the neighbours' states, so its weight in the filled states and at the Fermi level can be too high.", "These states are calculated without spin–orbit coupling, which would split Sn 5p."], "values": {"filled_shells": {"Y 4d": {"electrons_per_atom": 2.1, "centre_eV": null, "lower_mark_eV": null, "upper_mark_eV": -0.3}, "Sn 5s": {"electrons_per_atom": 1.3, "centre_eV": -7.62, "lower_mark_eV": -8.1, "upper_mark_eV": -6.2}, "Sn 5p": {"electrons_per_atom": 3.2, "centre_eV": -2.22, "lower_mark_eV": -3.2, "upper_mark_eV": -1.0}, "S 3p": {"electrons_per_atom": 4.6, "centre_eV": -5.45, "lower_mark_eV": -6.4, "upper_mark_eV": -4.7}}, "states_at_the_fermi_level_per_eV_per_atom": 0.41, "mean_states_per_eV_per_atom_in_ranges_from_the_fermi_level": {"−1.5 to 0 eV": 0.39, "−0.3 to 0 eV": 0.52, "0 to 0.3 eV": 0.6, "0 to 1.5 eV": 0.55}, "shares_at_the_fermi_level_percent": {"Y 4d": 83, "S 3p": 5, "Sn 5p": 4, "the rest": 9}, "states_at_the_fermi_level_per_eV_per_atom_of_its_element": {"Y 4d": 0.62, "Sn 5s": 0.007, "Sn 5p": 0.16, "S 3p": 0.055}}, "structure": {"cell": {"a": 4.033, "b": 12.927, "c": 19.87}, "sites": [["Y", "4a", 0, 0, 0], ["Y", "4c", 0, 0.1604, 0.25], ["Y", "8f", 0, 0.2691, 0.5847], ["Y", "8f", 0, 0.4601, 0.1603], ["Sn", "4c", 0, 0.8371, 0.25], ["S", "8f", 0, 0.0953, 0.1218], ["S", "8f", 0, 0.363, 0.0395]], "relaxed_in": "r²SCAN", "starting_structure": "a calculated one from the Alexandria database"}, "ground_state": {"method": "r²SCAN", "program": "our DFT code", "energy_above_hull_meV_per_atom": 11, "magnetic_order": "none"}, "notes_on_the_results": {"notes": ["Part of Y 4d lies far down, among the s bands, which pull its lower mark down to −9.5 eV, and can pull its centre too, which comes out at −3.10 eV, so neither is given as a value.", "Within 1.5 eV of the Fermi level the density of states, per eV and atom and averaged over about 0.1 eV, is highest (0.71) at +0.20 eV. Within 1.5 eV of the Fermi level it is lowest (0.21) at −1.25 eV."]}, "run_times": {"this_property": ["Our DFT code, r²SCAN single point with density of states (22 atoms, 243 k-points, 1,156-point k-mesh for the density of states): 1.7 min on 16 vCPUs (AMD EPYC)."]}}